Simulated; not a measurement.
{"formula": "Ta4AuGaC2", "space_group": "P-6m2", "property": "relaxed structure and formation energy", "method": {"name": "r²SCAN", "program": "dft", "known_error": "On alloys and other crystals with few anions or none in our tests, it missed measured formation enthalpies by 0.05 eV per atom and volumes by 1.5% on average. Its competing phases and elements may have used any of our builds. Put on one zero, their energies agreed within 0.13 meV per atom in nine of ten, but about one magnetic run in fifty ended in another state."}, "notes": ["A learned potential took the relaxation's first steps, and DFT finished it. No distortion of lower symmetry was looked for, except any that an order of spins or orbitals brings, so the crystal may be unstable against one.", "The values with spin–orbit coupling rest on a further run, with no atom moved. All the others leave it out.", "The hull is built from a list of measured and predicted phases of these elements, in the same method. Most of those were relaxed by a learned potential and then loosely by DFT, which in a few left the potential's cell as it was.", "In our tests the cohesive energies of 22 transition metals missed by 0.4 eV per atom on average, and a compound carries its elements' errors in proportion.", "The states at the Fermi level are averaged over about 0.1 eV.", "A label such as Ta1 counts that element's sites, in the structure's order.", "Our list of phases has no other structure of this formula, so none was compared."], "values": {"formation_energy_eV_per_atom": -0.541, "energy_above_hull_meV_per_atom": 37, "cohesive_energy_eV_per_atom": 7.21, "band_gap_eV": 0.0, "states_at_fermi_level_per_eV_per_atom": 0.34, "unenhanced_sommerfeld_coefficient_mJ_per_K2_per_mol_of_atoms": 0.8, "density_g_per_cm3": 14.55, "volume_Å3_per_atom": 14.47, "magnetic_order": "none", "formation_energy_with_spin_orbit_eV_per_atom": -0.551, "band_gap_with_spin_orbit_eV": 0.0, "states_at_fermi_level_with_spin_orbit_per_eV_per_atom": 0.35, "dimensions_of_bonding": 3, "is_polar": false, "nearest_neighbours_Å": {"Ta–C": 2.16, "Ta–Ga": 2.81, "Ta–Au": 2.88}, "neighbours": {"Ta1": "3 C at 2.18 Å, 3 Ga at 2.81 Å and 9 Ta (3 at 3.01 and 6 at 3.13 Å)", "Ta2": "3 C at 2.16 Å, 3 Au at 2.88 Å and 9 Ta (3 at 3.01 and 6 at 3.13 Å)", "Au": "6 Ta at 2.88 Å and 6 Au at 3.13 Å [anticuboctahedron]", "Ga": "6 Ta at 2.81 Å and 6 Ga at 3.13 Å [anticuboctahedron]", "C": "6 Ta (3 at 2.16 and 3 at 2.18 Å) [CTa₆ octahedron]"}, "lowest_mixture_of_other_formulas": [{"formula": "Ta2C", "space_group": "P-3m1", "share_of_atoms": 0.75, "formation_energy_eV_per_atom": -0.698, "structure_is_from": "the Materials Project"}, {"formula": "AuGa", "space_group": "Pnma", "share_of_atoms": 0.25, "formation_energy_eV_per_atom": -0.219, "structure_is_from": "the Materials Project"}], "energy_above_that_mixture_meV_per_atom": 37}, "structure": {"cell": {"a": 3.135, "c": 13.602}, "sites": [["Ta", "2g", 0, 0, 0.3416], ["Ta", "2h", "1/3", "2/3", 0.1647], ["Au", "1a", 0, 0, 0], ["Ga", "1d", "1/3", "2/3", 0.5], ["C", "2i", "2/3", "1/3", 0.2517]], "relaxed_in": "r²SCAN", "before_relaxation": {"source": "a calculated one from the Open Quantum Materials Database", "space_group": "P-6m2", "cell": {"a": 3.147, "c": 13.726}, "sites": [["Ta", "2g", 0, 0, 0.341], ["Ta", "2h", "1/3", "2/3", 0.1647], ["Au", "1a", 0, 0, 0], ["Ga", "1d", "1/3", "2/3", 0.5], ["C", "2i", "2/3", "1/3", 0.2517]]}}, "notes_on_the_results": {"notes": ["Through its 3 C, each Ta shares edges with 3 Ta, and corners with 9 Ta (Ta–C–Ta 92 to 179°). That count leaves out Au and Ga.", "The formation energy is relative to bcc Ta, fcc Au, α-Ga and graphite.", "No lower state came from starting with parallel spins."]}, "run_times": {"relaxation_and_ground_state": ["The learned potential PET-MAD, first guess at the structure, which DFT may not use (8 atoms): 15 s on 4 vCPUs (AMD EPYC).", "r²SCAN single point, 5 runs (8 atoms): from 8 s (363 k-points, light settings) to 18 s (1,024 k-points) on 4 vCPUs (AMD EPYC), summing to 72 s.", "r²SCAN relaxation (8 atoms, 432 k-points, 6 steps): 22 s on 4 vCPUs (AMD EPYC).", "r²SCAN single point with band energies (8 atoms, 441 k-points, bands at 164 k-points): 29 s on 4 vCPUs (AMD EPYC).", "r²SCAN single point with density of states (8 atoms, 243 k-points, 1,944-point k-mesh for the density of states): 21 s on 4 vCPUs (AMD EPYC).", "r²SCAN+SOC single point with density of states (8 atoms, 243 k-points, 1,944-point k-mesh for the density of states): 22 s on 16 vCPUs (AMD EPYC).", "Together these used 16 vCPU-minutes."]}}